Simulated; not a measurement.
{"formula": "BiOF", "space_group": "R-3m", "property": "electric field gradients and quadrupole couplings", "method": {"name": "r²SCAN", "program": "dft", "known_error": "In our tests on 74 crystals, 83 quadrupole couplings of various elements lay typically 10% from the measured ones, and within 25% four times in five, though small ones can be far off."}, "notes": ["The gradients are for atoms at rest. Vzz is the tensor's principal value of largest size. A coupling is the size of eQVzz/h, for the isotope's tabulated quadrupole moment Q (Stone, IAEA, INDC(NDS)-0833, 2021, and for Bi arXiv:2503.19488). The gradients are calculated with harder PAW data than usual, which can change the gradients at elements other than Bi by about a tenth.", "Spin–orbit coupling is left out, which can move the gradients at and beside Bi. In our tests it moved some heavy elements' by next to nothing, and Bi's in Bi₂Se₃ by over half.", "The remaining notes are on the crystal's structure and ground state.", "With spin–orbit coupling a gap in r²SCAN is usually too narrow, so it needn't be nearer the real one than the gap without."], "caution": "The crystal's structure or ground state is in some doubt; see the notes after the results.", "values": {"sites": {"Bi": {"Vzz_1e21_V_per_m2": -34.3, "asymmetry": 0.0, "Vzz_axis": "along c (towards a neighbouring O)", "isotope": "209Bi", "quadrupole_coupling_size_MHz": 350, "highest_NQR_line_MHz": 58.3}, "O": {"Vzz_1e21_V_per_m2": 1.13, "asymmetry": 0.0, "isotope": "17O", "quadrupole_coupling_size_MHz": 0.699, "highest_NQR_line_MHz": 0.21}, "F": {"Vzz_1e21_V_per_m2": -0.51, "asymmetry": 0.0}}}, "structure": {"cell": {"a": 3.985, "c": 20.259}, "sites": [["Bi", "6c", 0, 0, 0.2386], ["O", "6c", 0, 0, 0.1287], ["F", "6c", 0, 0, 0.3798]], "relaxed_in": "r²SCAN", "starting_structure": "a calculated one from the Open Quantum Materials Database"}, "ground_state": {"method": "r²SCAN", "program": "dft", "energy_above_hull_meV_per_atom": 32, "magnetic_order": "none"}, "notes_on_the_results": {"notes": ["By Löwdin's projections, Bi's p orbital along the axis of Vzz holds 0.54 electrons, and the two across it 0.48 each on average. These counts move charge from anions to cations, so they compare only between sites with like neighbours, and to about 0.03 electron. In our tests an imbalance of under 0.2 electron followed the gradient poorly.", "The remaining notes are on the crystal's structure and ground state.", "The crystal lies 32 meV per atom above another structure of this formula, one built by analogy with a form of ScOF, in space group Pbcm.", "Another structure of this formula, a measured one (COD 1008842) in space group P4/nmm, lies 30 meV per atom below the crystal.", "Without spin–orbit coupling, a wide gap in r²SCAN of an oxide of Bi is typically within about 10% of the measured edge of absorption."]}, "run_times": {"this_property": ["r²SCAN single point with electric field gradients (6 atoms, 500 k-points, 800 eV cutoff): 15 s on 4 vCPUs (Intel Xeon).", "r²SCAN single point (6 atoms, 500 k-points): 10 s on 4 vCPUs (Intel Xeon).", "Together these used 1.7 vCPU-minutes."]}}